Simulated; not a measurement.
{"formula": "Sr4IrO6", "space_group": "R-3c", "property": "Raman spectrum", "method": {"name": "harmonic modes at Γ, from force constants by displacements in r²SCAN", "program": "The DFT code, with our own scripts for the modes and their symmetries", "known_error": "In our tests on 11 magnets with a gap, ten of them with a U, half of 62 measured Raman lines were met within 1.2%, and nine in ten within 3.8%."}, "notes": ["The magnetic order has less symmetry than the atoms, and the modes are averaged over its domains, so any splitting that it causes is left out.", "Scattering by magnons is left out.", "The values leave out spin–orbit coupling.", "The remaining notes are on the crystal's structure and ground state.", "The ground state's two gaps alone don't show whether spin–orbit coupling has inverted the bands.", "The magnetic orders were compared without spin–orbit coupling, which is strong on Ir, and can change which is lowest.", "r²SCAN can choose the wrong magnetic order, or give one to a crystal that really has none."], "caution": "The crystal's structure or ground state is in some doubt; see the notes after the results.", "structure": {"cell": {"a": 9.759, "c": 11.85}, "sites": [["Sr", "6a", 0, 0, 0.25], ["Sr", "18e", 0.3659, 0, 0.25], ["Ir", "6b", 0, 0, 0], ["O", "36f", 0.0269, 0.1846, 0.4008]], "relaxed_in": "r²SCAN", "starting_structure": "a measured one from the Crystallography Open Database"}, "values": {"lines_allowed_by_symmetry": 14, "strongest_line_cm-1": null, "strongest_line_percent_of_area": null, "strongest_line_efficiency_1e-9_per_cm_per_sr": null, "total_efficiency_1e-9_per_cm_per_sr": null, "lines": [{"frequency_cm-1": 83, "symmetry": "Eg", "kinetic_energy_and_motion": "Sr 88%"}, {"frequency_cm-1": 109, "symmetry": "A1g", "kinetic_energy_and_motion": "Sr 100%"}, {"frequency_cm-1": 115, "symmetry": "Eg", "kinetic_energy_and_motion": "Sr 99%"}, {"frequency_cm-1": 154, "symmetry": "Eg", "kinetic_energy_and_motion": "Sr 98%"}, {"frequency_cm-1": 182, "symmetry": "Eg", "kinetic_energy_and_motion": "Sr 97%"}, {"frequency_cm-1": 224, "symmetry": "A1g", "kinetic_energy_and_motion": "O 100%; turns IrO₆ groups"}, {"frequency_cm-1": 251, "symmetry": "Eg", "kinetic_energy_and_motion": "O 98%; turns IrO₆ groups"}, {"frequency_cm-1": 289, "symmetry": "Eg", "kinetic_energy_and_motion": "O 90%; turns IrO₆ groups"}, {"frequency_cm-1": 348, "symmetry": "Eg", "kinetic_energy_and_motion": "O 97%; bends IrO₆ groups"}, {"frequency_cm-1": 374, "symmetry": "Eg", "kinetic_energy_and_motion": "O 99%; bends IrO₆ groups"}, {"frequency_cm-1": 438, "symmetry": "A1g", "kinetic_energy_and_motion": "O 100%; bends IrO₆ groups"}, {"frequency_cm-1": 470, "symmetry": "Eg", "kinetic_energy_and_motion": "O 100%; stretches Ir–O antisymmetrically"}, {"frequency_cm-1": 514, "symmetry": "Eg", "kinetic_energy_and_motion": "O 98%; stretches Ir–O antisymmetrically"}, {"frequency_cm-1": 583, "symmetry": "A1g", "kinetic_energy_and_motion": "O 100%; stretches Ir–O symmetrically"}], "optical_modes_by_where_symmetry_allows_them": {"Raman": "4A1g + 10Eg", "infrared": "6A2u + 11Eu", "neither Raman nor infrared": "5A1u + 6A2g"}}, "ground_state": {"method": "r²SCAN", "program": "dft", "energy_above_hull_meV_per_atom": 0, "magnetic_order": "ferromagnetic", "kind_of_order_is_decided_in_this_method": false}, "notes_on_the_results": {"notes": ["The lines' areas aren't calculated. The DFT code gives a magnet's only in a GGA, and in PBEsol without a U this one has no gap, or almost none.", "A separate calculation of its harmonic spectrum, by frozen waves, found no imaginary mode at its own wavevectors.", "The remaining notes are on the crystal's structure and ground state.", "The magnetic order is undecided, since the lowest states are too close to rank with confidence.", "The gap depends on the order: in r²SCAN and on the same k-points, another state, with opposed spins and no net moment, has a gap that is 0.13 eV wider.", "A distortion to a lower symmetry strains the crystal by up to 0.9% and shifts atoms by up to 0.04 Å, which is averaged out in the structure that is given.", "Without a U, the gap in r²SCAN of a compound with moments on an open d shell can be several times too narrow."]}, "run_times": {"this_property": ["r²SCAN finite-difference Γ-point phonons with their ground state (22 atoms, 128 k-points, spin-polarised): 36 min on 16 vCPUs (AMD EPYC).", "PBEsol single point (22 atoms, 32 k-points, spin-polarised): 16 s on 4 vCPUs (AMD EPYC).", "Together these used 9.5 vCPU-hours."]}}